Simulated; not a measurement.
{"formula": "Na2HfCl6", "space_group": "R-3", "property": "effective masses", "method": {"name": "r²SCAN+rVV10 without spin–orbit coupling or phonons, as the bare bands' conductivity masses, averaged over each edge's carriers at 300 K", "program": "The DFT code and BoltzTraP2 26.3.1"}, "notes": ["A carrier's mass is the harmonic mean over directions.", "The distance to the next band is the least at one k-point, among the states within 0.1 eV of the edge.", "Coordinates of k are in the reciprocal axes of the conventional cell.", "The remaining notes are on the crystal's structure and ground state.", "The gap of a halide in r²SCAN+rVV10 is typically 25 to 35% too narrow, by our tests."], "caution": "Some of these results are doubtful; see the notes after them.", "structure": {"cell": {"a": 6.774, "c": 17.203}, "sites": [["Na", "6c", 0, 0, 0.3241], ["Hf", "3a", 0, 0, 0], ["Cl", "18f", -0.0168, 0.2889, 0.9182]], "relaxed_in": "r²SCAN+rVV10", "starting_structure": "a calculated one, made by putting other elements into a structure from the Materials Project or the Crystallography Open Database and relaxing it with the learned potential PET-OMat"}, "values": {"electron_mass_mₑ": 5.3, "electron_masses_by_direction_mₑ": {"in the ab plane": 3.7, "along c": 38}, "electron_density_of_states_mass_mₑ": 12, "effective_density_of_conduction_states_at_300_K_per_cm3": 1e+21, "conduction_bottom_at": "zone-boundary point k = (0.5, 0, 0.5)", "distance_to_the_next_conduction_band_eV": 0.01, "hole_mass_mₑ": 1.7, "hole_masses_by_direction_mₑ": {"in the ab plane": 3.8, "along c": 0.81}, "hole_density_of_states_mass_mₑ": 2.2, "effective_density_of_valence_states_at_300_K_per_cm3": 7.9e+19, "valence_top_at": "Γ", "distance_to_the_next_valence_band_eV": 0.15}, "ground_state": {"method": "r²SCAN+rVV10", "program": "dft", "energy_above_hull_meV_per_atom": 8, "magnetic_order": "none"}, "notes_on_the_results": {"notes": ["The remaining notes are on the crystal's structure and ground state.", "The crystal lies 8 meV per atom above another structure of this formula, one from OQMD in space group P2_1/c."], "on_the_method": {"known_error": "We have no test on bands as narrow as its electrons', whose masses depend strongly on the functional, and whose real carriers often hop as small polarons, while in our tests the holes' masses of nine semiconductors were 13% off HSE06's."}}, "run_times": {"this_property": ["r²SCAN+rVV10 single point with band energies (9 atoms, 50 k-points, bands at 40 k-points): 10 s on 4 vCPUs (AMD EPYC).", "r²SCAN+rVV10 single point with band energies, 4 runs (9 atoms, 50 k-points): from 9 s to 12 s (both of those: bands at 320 k-points) on 16 vCPUs (AMD EPYC), summing to 41 s.", "BoltzTraP2, band interpolation and Boltzmann transport (9 atoms, 8 bands, 530 irreducible k-points): 7 s on 4 vCPUs (Intel Xeon).", "Together these used 12 vCPU-minutes."]}}